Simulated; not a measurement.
{"formula": "CaRh2Al2", "space_group": "P4/nmm", "property": "Bader charges", "method": {"name": "r²SCAN, with Bader's analysis of the density", "program": "our DFT code", "known_error": "In our tests on over 100 crystals, our DFT code's and VASP's mean charges of an element differed by 0.01 e in the median, and by about 0.3 e at most, in perchlorates, where our DFT code's match a calculation with all the electrons."}, "notes": ["Sites are numbered by element in the order of the structure's list, and are given only where an element's atoms differ by 0.05 e or more.", "A Bader charge is not an oxidation state: in a salt it's usually smaller, and in an alloy it also counts how the atoms share the space.", "Our own script averages the atoms' charges, and gives any maximum of the density on a bond between two like atoms of a non-metal or metalloid to those atoms.", "Electrons between the atoms, as in an electride, count as an atom's unless the density has a maximum there."], "structure": {"origin_choice": 2, "cell": {"a": 4.278, "c": 9.831}, "sites": [["Ca", "2c", 0.25, 0.25, 0.2367], ["Rh", "2a", 0.75, 0.25, 0], ["Rh", "2c", 0.25, 0.25, 0.6279], ["Al", "2b", 0.75, 0.25, 0.5], ["Al", "2c", 0.25, 0.25, 0.8811]], "relaxed_in": "r²SCAN", "starting_structure": "a calculated one from the Open Quantum Materials Database"}, "values": {"mean_charges_e": {"Ca": 1.43, "Rh": -2.4, "Al": 1.68}, "charges_of_unlike_sites_e": {"Rh1": -1.95, "Rh2": -2.85, "Al1": 1.65, "Al2": 1.72}, "mean_basin_volumes_Å3": {"Ca": 13.4, "Rh": 29.9, "Al": 8.3}}, "ground_state": {"method": "r²SCAN", "program": "our DFT code", "energy_above_hull_meV_per_atom": 89, "magnetic_order": "none"}, "run_times": {"this_property": ["Our DFT code, r²SCAN single point with Bader charges (10 atoms, 486 k-points): 34 s on 4 vCPUs (AMD EPYC)."]}}